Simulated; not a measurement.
{"formula": "Fe(AsF3)2(AsF6)2", "space_group": "P2_1/c", "property": "lattice thermal conductivity", "of": {"temperature_K": 300}, "method": {"name": "the phonons' Boltzmann equation with three-phonon, four-phonon and isotope scattering but none by spins, and wave-like tunnelling between branches, on forces from r²SCAN+U+rVV10", "program": "The DFT code, phono3py 4.13 and FourPhonon 1.3, with our own scripts for the force constants", "known_error": "In our tests near 300 K, some in PBEsol, crystals that were too anharmonic for this method or had imaginary modes came out at 0.3 to 4 times the measured value."}, "notes": ["The crystal is taken as perfectly ordered, and any mixing of its elements on one kind of site, as in a solid solution, would usually lower the conductivity, and greatly if their masses differ widely.", "The forces are those of the ferromagnetic state that was calculated, at 0 K. Heat that the spins carry is left out, and so is their scattering of phonons. That scattering would lower the lattice's part, above all where the spins are disordered. In our test at 300 K, MnF₂, MnO and MnTe, and NiO and Fe₂O₃ with a U, came out at 0.7 to 1.4 times their measured conductivities, but Cr₂O₃ at 3.4 times.", "An element's sites are numbered in the order in which the structure lists them.", "Wavevectors q are in the reciprocal axes of the conventional cell.", "The remaining notes are on the crystal's structure and ground state.", "In our tests on five chlorides and bromides, the gap in r²SCAN with a U was up to 1.5 eV too narrow. We have tested no fluoride, whose gap may be several eV too narrow.", "r²SCAN+U+rVV10 can choose the wrong magnetic order, or give one to a crystal that really has none."], "caution": "Some of these results are doubtful; see the notes after them.", "values": {"conductivity_W_per_m_K": null}, "structure": {"cell": {"a": 7.181, "b": 12.197, "c": 9.791, "beta": 133.18}, "sites": [["Fe", "2a", 0, 0, 0], ["As", "2b", 0.5, 0, 0], ["As", "2d", 0.5, 0, 0.5], ["As", "4e", 0.0916, 0.2064, 0.5298], ["F", "4e", 0.0496, 0.7515, 0.6902], ["F", "4e", 0.0353, 0.1593, 0.0791], ["F", "4e", 0.2086, 0.0424, 0.9334], ["F", "4e", 0.2133, 0.0452, 0.4257], ["F", "4e", 0.337, 0.5431, 0.7681], ["F", "4e", 0.3284, 0.5437, 0.2741], ["F", "4e", 0.393, 0.2446, 0.6326], ["F", "4e", 0.4508, 0.6261, 0.0467], ["F", "4e", 0.5264, 0.1273, 0.9399]], "relaxed_in": "r²SCAN+U+rVV10 (U = 2.5 eV on Fe)", "starting_structure": "a calculated one from the Materials Project"}, "ground_state": {"method": "r²SCAN+U+rVV10", "program": "dft", "energy_above_hull_meV_per_atom": 4, "magnetic_order": "ferromagnetic", "kind_of_order_is_decided_in_this_method": false}, "notes_on_the_results": {"notes": ["Those differ slightly, which adds to the error of any difference between the runs, and can by itself fail a check.", "The conductivity isn't settled, since at 300 K the calculated widths of its phonons are on average 11.8% of their frequencies, and we trust this perturbation theory only up to 8%. Without four-phonon scattering, whose calculated rates are unsure once they are so high, the mean width would be 4.0%. The fitted force constants give no imaginary phonon.", "Much of the heat would pass by tunnelling between modes, which this method overestimates in a crystal of weakly bound layers, chains or molecules. The solution itself came to 0.62 W/(m K), as a mean over directions. That and the figures below may be far off, and count as no values. In our tests, crystals that were too anharmonic mostly came out at 0.4 to 0.9 times their measured conductivities, but CuI at 4 times. The force constants were fitted to the forces in 70 randomly displaced supercells, with Born charges found by perturbation theory with PBEsol+U, on the crystal as relaxed in that, with a U of 3.5 eV on Fe.", "By direction, the solution came to 0.67 W/(m K) along a, 0.48 along b and 0.65 along c, and its principal values are 0.48, 0.65 and 0.73. The lowest lies along b. The lowest isn't settled, since much of it is tunnelling between modes, which this method overestimates across weakly bound layers or chains.", "The heat capacity is 2.41 MJ/(m³ K). In displacements as large as classical thermal motion's, the cubic forces are 15% of the harmonic ones. The strongest bonds set that figure, which says little of a loosely held atom. Over all the modes, most of which carry little heat, the phonons' widths are on average 11.8% of their frequencies, and would be 4.0% without four-phonon scattering. Four-phonon collisions make 30% of the scattering of those that carry the heat.", "Half of the heat is carried by phonons below 42 cm⁻¹, and nine tenths below 472, in a spectrum that reaches 769. Half is carried by free paths of over 1.2 nm, in modes that hold 2.3% of the heat capacity. Half is carried by phonons that are faster than 1.4 km/s, and half by those that live longer than 1.2 ps. These medians follow whichever modes still carry the heat, so more scattering can raise them.", "By frequency, in steps of 100 cm⁻¹ from zero, the shares of the heat are 59, 9, 12, 6, 5 and 5%, with 4% above 600. By branch, counted from the lowest at each wavevector, the first 6 carry 14, 17, 11, 3, 4 and 2%, and the other 132 together 48%.", "These are the 8 modes with the largest shares of the heat on this mesh of 105 wavevectors, each with its number of equivalent wavevectors, its frequency, speed and lifetime, and their joint share: branch 3 at q = (2/35, 0, −1/5), ×2, 23 cm⁻¹, 2.9 km/s, 5.0 ps, 3.5%; branch 3 at q = (1/7, 0, 0), ×2, 28 cm⁻¹, 2.7 km/s, 3.5 ps, 2.6%; branch 2 at q = (2/35, 0, −1/5), ×2, 12 cm⁻¹, 1.9 km/s, 7.5 ps, 2.3%; branch 2 at q = (1/7, 0, 0), ×2, 18 cm⁻¹, 1.8 km/s, 5.6 ps, 1.8%; branch 1 at q = (2/35, 1/3, −1/5), ×4, 18 cm⁻¹, 1.5 km/s, 4.4 ps, 1.8%; branch 3 at q = (1/5, 0, −1/5), ×2, 29 cm⁻¹, 2.4 km/s, 2.9 ps, 1.7%; branch 1 at q = (1/5, 0, −1/5), ×2, 13 cm⁻¹, 1.4 km/s, 7.9 ps, 1.7%; branch 2 at q = (0, 1/3, 0), ×2, 14 cm⁻¹, 1.4 km/s, 6.7 ps, 1.6%. The modes nearest Γ also stand for the longer waves that the mesh misses, so their shares, and those of the lowest frequencies, depend on the mesh. The four-phonon rates are sampled at random, so the lifetime and share of a mode that is scattered mostly that way can be far off.", "It would be 23% higher without four-phonon scattering, the same with one isotope of each element, and the same by relaxation times, which treat every collision as resisting the flow. Tunnelling between modes gives 63% of it, or 0.39 W/(m K), which is left out of the shares of the heat above. Our own correction for the longest sound waves, which phono3py's mesh samples poorly, gives 5% of the conductivity. In grains of 100 nm, whose walls scatter every phonon, it is 0.61 W/(m K), or 98% as much. That includes 0.39 W/(m K) of tunnelling, which was calculated again with the walls' scattering added to the modes' widths. Of the heat in those grains, tunnelling aside, half is carried below 45 cm⁻¹ and nine tenths below 479, and the lowest three branches carry 41%. Tunnelling isn't calculated again for the mean values without four-phonon scattering and with one isotope of each element, but is held at 0.39 W/(m K).", "By the fitted force constants, the lowest optical mode at Γ is 30 cm⁻¹, moving the atoms mostly along a, with 50% of its kinetic energy on F, 36% on As (17% on As2 and 13% on As1) and 14% on Fe; and the lowest mode of the waves that double the cell, at q = (0, 1/2, 0), is 19 cm⁻¹, with 51% of its kinetic energy on F and 40% on As (18% on As3 and 11% on As1). Under 40 cm⁻¹ the fit can be off by tens of cm⁻¹, and can hide a weak instability. A mode can be low because its atoms are heavy, so these shares needn't show which atom is held most loosely.", "At 300 K its phonons are strongly damped. Heat then also shifts their frequencies, which is left out, and can change the value by a third or more.", "A separate calculation of its harmonic spectrum, by frozen waves, found no imaginary mode at its own wavevectors.", "The remaining notes are on the crystal's structure and ground state.", "The magnetic order is undecided, since the lowest states are too close to rank with confidence. The spins lie 7.2 Å or more apart and hardly couple, so they would be paramagnetic at all but the lowest temperatures.", "The gap depends on the order: in r²SCAN+U+rVV10 and on the same k-points, another state, with opposed spins and no net moment, has a gap that is 0.07 eV wider."]}, "run_times": {"this_property": ["Drawing of randomly displaced supercells: 8 s on 4 vCPUs (AMD EPYC).", "r²SCAN+U+rVV10 single point, 70 runs (spin-polarised): from 66 s (138 atoms, 2 k-points) to 27 min (230 atoms, 6 k-points) on 16 vCPUs, summing to 6.7 h.", "r²SCAN+U+rVV10 single point, with its SCF unconverged, 4 runs (2 k-points, spin-polarised): from 17 min (138 atoms) to 62 min (230 atoms) on 16 vCPUs (AMD EPYC), summing to 2.8 h.", "r²SCAN+U+rVV10 single point, 4 runs (2 k-points, spin-polarised): from 27 min (138 atoms) to 3.1 h (230 atoms) on 32 vCPUs (Intel Xeon), summing to 7.0 h.", "PBEsol+U single point, 2 runs (46 atoms, 16 k-points, spin-polarised): 17 to 21 s each on 16 vCPUs (AMD EPYC).", "PBEsol+U search for the lowest filling of the orbitals (46 atoms, 4 k-points, spin-polarised, light settings): 4.2 min on 4 vCPUs (AMD EPYC).", "PBEsol+U relaxation, 3 runs (46 atoms, spin-polarised): from 42 s (18 k-points, 2 steps) to 81 s (16 k-points, 11 steps) on 16 vCPUs (AMD EPYC), summing to 3.2 min.", "PBEsol+U single point with band energies, 2 runs (46 atoms, 60 k-points, spin-polarised): 44 s (bands at 45 k-points) and 78 s (bands at 46 k-points) on 16 vCPUs (AMD EPYC).", "PBEsol+U DFPT permittivity and Born charges with their ground state (46 atoms, 18 k-points, further k-points of its own for the field's response, spin-polarised): 7.6 min on 16 vCPUs (AMD EPYC).", "phono3py and FourPhonon, phonon Boltzmann transport with three-phonon scattering and randomly sampled four-phonon processes, after a fit of force constants to given forces (46 atoms, 105 three-phonon q-points): 18 min on 16 vCPUs (Intel Xeon).", "Together these used 384 vCPU-hours."]}}